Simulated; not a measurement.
{"formula": "Rb2SiF6", "space_group": "P6_3mc", "property": "refractive index and optical absorption", "method": {"name": "r²SCAN by independent particles, moved to HSE06's gap, without excitons, local fields, phonons or spin–orbit coupling", "program": "dft", "known_error": "In our tests on 54 crystals with direct gaps over 1.2 eV, it missed the refractive index measured below the gap by 3% on average, while Abbe numbers were about a quarter too high, and absorption near the edge was often only half the measured."}, "notes": ["The onsets rest on HSE06's gap, which is too narrow in such halides, and leave out excitons, which lower a real edge and so take back part of that error. In our tests on five, that gap lay from 1.5 eV under the measured edge of absorption to 0.3 above it.", "The remaining notes are on the crystal's structure and ground state.", "The gap of a halide in r²SCAN is typically 25 to 35% too narrow, by our tests."], "structure": {"cell": {"a": 5.844, "c": 9.504}, "sites": [["Rb", "2a", 0, 0, 0], ["Rb", "2b", "1/3", "2/3", 0.2211], ["Si", "2b", "1/3", "2/3", 0.8393], ["F", "6c", 0.1949, 0.8051, 0.7387], ["F", "6c", 0.4699, 0.5301, 0.9439]], "relaxed_in": "r²SCAN", "starting_structure": "a guess, made by putting other elements into another crystal's structure, and relaxing or resizing it with learned potentials"}, "values": {"refractive_index_at_long_wavelengths": 1.4, "electronic_permittivity": 1.96, "refractive_index_at_589_nm": 1.41, "refractive_index_at_589_nm_by_polarisation": {"across c": 1.41, "along c": 1.4}, "birefringence_at_long_wavelengths": 0.004, "birefringence_at_589_nm": 0.004, "abbe_number": 130, "onset_of_direct_absorption_at_1_per_μm_eV": 10.26, "onset_above_band_gap_eV": 0.62, "onset_of_direct_absorption_at_10_per_μm_eV": 10.78, "direct_absorption_at_589_nm_per_μm": 0, "efficiency_of_an_ideal_solar_cell_0.5_μm_thick_by_direct_absorption_percent": 0.0}, "measured": ["Measured on Rb2SiF6 (Fm-3m): refractive index 1.3534 (at 589 nm)."], "ground_state": {"method": "r²SCAN", "program": "dft", "energy_above_hull_meV_per_atom": 0, "magnetic_order": "none"}, "notes_on_the_results": {"notes": ["Every transition is moved up by 1.32 eV, which makes the least direct gap 9.64 eV, as in HSE06. That is also its band gap.", "The transition across r²SCAN's least direct gap, at Γ, is forbidden or nearly so: its Kane energy 2|p|²/m is under 0.01 eV. The first transition at that point whose mean Kane energy is 1 eV or more lies 0.61 eV higher.", "Direct absorption that is under 1 per μm, but can still matter in a thick piece, begins at the least direct gap of 9.64 eV.", "The polarisations' onsets lie close together: their spread, from where one reaches 1 per μm to where all do, is 0.07 eV.", "Up to 17 eV, the mean ε₂, smoothed by 0.1 eV, has peaks of 1.9 at 13.5 eV, 1.2 at 14.4 eV and 1.0 at 16.2 eV."]}, "run_times": {"this_property": ["HSE06 single point with band energies (18 atoms, 32 k-points, bands at 2 k-points): 26 s on 16 vCPUs (Intel Xeon).", "r²SCAN single point with independent-particle optics (18 atoms, 75 k-points, 135 bands, k·p interpolation between the k-points): 92 s on 4 vCPUs (Intel Xeon).", "r²SCAN single point with independent-particle optics (18 atoms, 75 k-points, 1 k-point for the optics, 47 empty bands): 27 s on 4 vCPUs (Intel Xeon).", "Together these used 15 vCPU-minutes."]}}